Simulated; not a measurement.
{"formula": "Y3InO", "space_group": "P4/nmm", "property": "Bader charges", "method": {"name": "r²SCAN, with Bader's analysis of the density", "program": "our DFT code", "known_error": "In our tests on over 100 crystals, our DFT code's and VASP's mean charges of an element differed by 0.01 e in the median, and by about 0.3 e at most, in perchlorates, where our DFT code's match a calculation with all the electrons."}, "notes": ["A Bader charge is not an oxidation state: in a salt it's usually smaller, and in an alloy it also counts how the atoms share the space.", "Our own script averages the atoms' charges, and gives any maximum of the density on a bond between two like atoms of a non-metal or metalloid to those atoms.", "Electrons between the atoms, as in an electride, count as an atom's unless the density has a maximum there."], "caution": "Some of these results are doubtful; see the notes after them.", "values": {"mean_charges_e": {"Y": null, "In": -2.11, "O": -1.55}, "mean_basin_volumes_Å3": {"Y": 19.1, "In": 43.0, "O": 13.6}, "electrons_outside_the_atoms_per_formula_unit": null}, "structure": {"origin_choice": 2, "cell": {"a": 4.579, "c": 11.16}, "sites": [["Y", "2a", 0.75, 0.25, 0], ["Y", "2b", 0.75, 0.25, 0.5], ["Y", "2c", 0.25, 0.25, 0.249], ["In", "2c", 0.25, 0.25, 0.7339], ["O", "2c", 0.25, 0.25, 0.0482]], "relaxed_in": "r²SCAN", "starting_structure": "a calculated one from the Alexandria database"}, "ground_state": {"method": "r²SCAN", "program": "our DFT code", "energy_above_hull_meV_per_atom": 54, "magnetic_order": "none"}, "notes_on_the_results": {"notes": ["The density has maxima away from the nuclei, whose 0.39 electrons per formula unit belong to no atom.", "Some are so faint that a small change of the density could remove them. Y has +1.35 e with them and about +1.22 without, so its charge is not settled.", "The basins leave out 3% of the cell, where the density is under 0.001 electrons per bohr³ or belongs to no atom.", "The remaining notes are on the crystal's structure and ground state.", "Another structure of this formula, one built by analogy with a form of Pr₃InO, in space group Pm-3m, lies 39 meV per atom below the crystal."]}, "run_times": {"this_property": ["Our DFT code, r²SCAN single point with Bader charges (10 atoms, 384 k-points): 34 s on 4 vCPUs (AMD EPYC)."]}}